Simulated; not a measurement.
{"formula": "ScVP", "space_group": "Pnma", "property": "plasma frequency and Fermi velocity", "method": {"name": "r²SCAN", "program": "The DFT code and BoltzTraP2 26.3.1", "known_error": "In our tests on 28 metals, its plasma frequencies missed the measured ones by 13% in the median and were mostly too high, most of all in the magnets Fe and FeSn, at 1.7 and 2.6 times the measured."}, "notes": ["BoltzTraP2 interpolated the bands from 196 irreducible k-points. The sums over the Fermi surface are at 300 K, without spin–orbit coupling. The plasma frequency is Drude's, unscreened. All electrons are taken to have one mean free path λ, which isn't calculated. Correlations that make electrons heavier are left out.", "These are the figures of the magnetic order that is given, and can change much with that order."], "caution": "The crystal's structure or ground state is in some doubt; see the notes after the results.", "values": {"plasma_frequency_eV": 2.75, "rms_fermi_velocity_1e5_m_per_s": 2.9, "resistivity_times_mean_free_path_1e-16_ohm_m2": 19.7, "lowest_plasma_frequency_eV": 2.17, "highest_plasma_frequency_eV": 3.24, "resistivity_times_mean_free_path_along_best_axis_1e-16_ohm_m2": 13.4, "resistivity_times_mean_free_path_along_worst_axis_1e-16_ohm_m2": 32.4}, "structure": {"cell": {"a": 6.616, "b": 3.512, "c": 7.844}, "sites": [["Sc", "4c", 0.0443, 0.25, 0.1647], ["V", "4c", 0.1233, 0.25, 0.5525], ["P", "4c", 0.2594, 0.25, 0.8607]], "relaxed_in": "r²SCAN", "starting_structure": "a calculated one from the Open Quantum Materials Database"}, "ground_state": {"method": "r²SCAN", "program": "dft", "energy_above_hull_meV_per_atom": 8, "magnetic_order": "antiferromagnetic", "kind_of_order_is_decided_in_this_method": false}, "notes_on_the_results": {"notes": ["The plasma frequency is 3.24 eV along b, 2.73 along c and 2.17 along a, with a root mean square of 2.75. On their own k-mesh, these sums have 0.52 states per eV and atom at the Fermi level.", "The resistivity times λ is 13.4 × 10⁻¹⁶ Ω m² along b, 21.3 along c and 32.4 along a, with a harmonic mean of 19.7.", "The remaining notes are on the crystal's structure and ground state.", "The crystal lies 8 meV per atom above another structure of this formula, one from Alexandria in space group P4/nmm.", "The magnetic order is undecided, since the lowest states are too close to rank with confidence. Only some starts reach its moments, and DFT often gives such a metal moments that the real one lacks, so this one's may not be real."]}, "run_times": {"this_property": ["r²SCAN single point with band energies, 3 runs (12 atoms, 480 k-points, spin-polarised): from 43 s (bands at 196 k-points) to 52 s (bands at 320 k-points) on 16 vCPUs (AMD EPYC), summing to 2.4 min.", "BoltzTraP2, band interpolation and Boltzmann transport, 2 runs (12 atoms, 10 bands): 4 s (84 irreducible k-points) and 4 s (196 irreducible k-points) on 4 vCPUs (AMD EPYC).", "Together these used 38 vCPU-minutes."]}}